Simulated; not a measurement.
{"material": "amorphous Sb₃₈Ge₂₄Se₃₈", "family": "infrared chalcogenide glasses", "design": {"base": "Se", "second": "Ge", "second_percent": 24, "third": "Sb", "third_percent": 38, "fourth": null, "fourth_percent": 0}, "nominal_atomic_percent": {"Ge": 24.0, "Sb": 38.0, "Se": 38.0}, "method": "A learned potential (a NEP) cooled 6 melts of about 100 atoms (starting temperature 1200 K) at 0.7 K/ps, under 0.3 GPa, and another, PET-MAD, annealed them. r²SCAN+rVV10 then relaxed each glass's atoms and volume at 0 K. The melts were cooled under a load, which was chosen to bring six trial glasses near their measured densities. So fast a quench leaves more disorder than a real glass has, and the composition may really crystallise or unmix. The cells were relaxed in r²SCAN+rVV10 at one k-point, without spin, first by VASP and then more tightly by our DFT code, which moved a cell's atoms by up to 0.14 Å. The density, the neighbours, the spectrum and HSE06's levels are our DFT code's, of the cells as it left them. The moduli, the formation energy and any dielectric constant are VASP's, of the cells as VASP had left them. A cell counts as relaxed if no force is over 0.15 eV/Å. A learned potential proposes how the ions follow a strain or a field, and directions in which it slides are pinned. That can leave one cell's modulus a fifth too high. The moduli are Voigt's averages, an upper bound. Neighbours are counted within 0.4 Å of the sum of their covalent radii but not across four-membered rings, and their means are over the atoms. The mean bond length averages each kind of bond's median. The formation energy is from the elements' crystals and molecules, whose runs had their own cutoff and k-meshes, with no correction. The electrons' responses are plain r²SCAN's. The spectrum is our DFT code's, of independent electrons on a 2×2×2 mesh, with the empty bands raised by HSE06's shift. Tauc's line is fitted where α is 100,000 to 400,000 per cm. The index is at 1550 nm, from that spectrum alone. The index leaves out the defects' absorption, below the Tauc gap or under 0.25 eV in r²SCAN. A nearly gapless cell's index can be a fifth from the others'. The gap between a cell's HSE06 levels is left out where its gap at Γ in r²SCAN+rVV10 is under 0.25 eV, as such a cell may have a lower state with spin. In plain r²SCAN the mean gap of the cells whose HSE06 gaps are given is 0.46 eV at Γ, but 0.16 eV on the spectrum's mesh, so a gap at Γ can overstate a cell's band gap.", "check_against_measurements": {"summary": "Against measurements on chalcogenide films and glasses, this method's mean error, and its root-mean-square error in a change, were: density 3% low and 4% (32 cases, and 1 with no value); Young's modulus 14% low and 20% (32 cases); index 7% high and 11% (18 cases); dielectric constant κ 4% high and 24% (8 cases, and 2 with no value); Tauc gap 22% low and 29% (27 cases). Over amorphous materials of all sorts, they were 1% high and 2% for 50 bond lengths, and 1% high and 13% for 53 coordination numbers. Between like materials the Tauc gap did no better than predicting no change. There were too few cases to judge dielectric constant κ. No formation energy or thermal conductivity was compared. The check didn't have our DFT code's relaxation, spectra and levels, so the errors with those are untested.", "properties": {"density": {"bar": "met", "least_change_taken_as_resolved": "10%"}, "Young's modulus": {"bar": "missed, with an error in a change of 20%, against a bar of 13% and 44% for predicting no change", "least_change_taken_as_resolved": "22%"}, "refractive index": {"bar": "missed, with an error in a change of 11%, against a bar of 3.5% and 22% for predicting no change", "least_change_taken_as_resolved": "13%"}, "mean bond length": {"bar": "missed, with an error in a change of 2.7% among films, against a bar of 2% and 22% for predicting no change", "least_change_taken_as_resolved": "4%"}, "mean coordination number": {"bar": "missed, with an error in a change of 13% (15% among films), against a bar of 10% and 69% for predicting no change", "least_change_taken_as_resolved": "17%"}}, "failed": {"Tauc gap, between like materials": "an error in a change of 29%, against a bar of 9% and 24% for predicting no change"}}, "density_g_per_cm3": {"mean": 5.327, "standard_error": 0.025, "cells": 6}, "youngs_modulus_gpa": null, "refractive_index": {"mean": 4.24, "standard_error": 0.171, "cells": 6}, "mean_coordination": {"mean": 2.94, "standard_error": 0.017, "cells": 6}, "mean_bond_length_angstrom": {"mean": 2.625, "standard_error": 0.004, "cells": 6}, "formation_energy_ev_per_atom": {"mean": -0.054, "standard_error": 0.003, "cells": 6}, "reuss_lower_bound_on_youngs_modulus_gpa": null, "neighbours": {"Ge": {"Ge": {"number": 0.597, "median_distance_angstrom": 2.484}, "Sb": {"number": 1.083, "median_distance_angstrom": 2.691}, "Se": {"number": 2.104, "median_distance_angstrom": 2.421}}, "Sb": {"Ge": {"number": 0.684, "median_distance_angstrom": 2.691}, "Sb": {"number": 1.623, "median_distance_angstrom": 2.907}, "Se": {"number": 0.855, "median_distance_angstrom": 2.654}}, "Se": {"Ge": {"number": 1.329, "median_distance_angstrom": 2.421}, "Sb": {"number": 0.855, "median_distance_angstrom": 2.654}}}, "each_cells_hse06_gap_between_levels_at_gamma_ev": [0.444, 0.922, null, 0.577, 0.81, 0.541], "hse06_shift_of_the_spectrum_ev": 0.265, "each_cells_refractive_index": [4.283, 3.885, 4.343, 4.678, 3.584, 4.615], "notes_on_the_results": {"why_null": "Values of youngs_modulus_gpa and reuss_lower_bound_on_youngs_modulus_gpa that aren't known to be sound are left out.", "remarks": ["Cell 1 gave no response to a field. As VASP had left it, its gap in r²SCAN is under 0.25 eV, which is too narrow for a finite field.", "Cell 2 gave no response to a field. The electrons didn't reach self-consistency.", "Cell 3 gave no response to a field. As VASP had left it, its gap in r²SCAN is under 0.25 eV, which is too narrow for a finite field.", "Cell 4 gave no response to a field. The electrons didn't reach self-consistency.", "HSE06's highest filled and lowest empty levels at Γ may be a defect's.", "HSE06's shift is how much further apart it puts the six levels on each side of the gap, on average, than r²SCAN does.", "No Tauc gap is given, since the fitted line ends below the cells' lowest transitions.", "The cells that have a spectrum have a mean density of 5.327 g/cm³.", "These cells' mean spectrum absorbs at the index's wavelength (α is about 50,000 cm⁻¹), so that figure is the real part."]}, "run_times": ["melt and quench on a learned NEP in LAMMPS, and an anneal on PET-MAD-S 1.6, 6 runs (100 atoms): 1,178 to 1,282 s each on 4 vCPUs (AMD EPYC).", "r²SCAN+rVV10 relaxation in our DFT code, 6 runs (100 atoms): 87 to 258 s each on 8 vCPUs (AMD EPYC, Intel Xeon).", "r²SCAN optical spectrum and HSE06 levels in our DFT code, 6 runs (100 atoms): 110 to 277 s each on 16 vCPUs (AMD EPYC, Intel Xeon)."]}